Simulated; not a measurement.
{"formula": "Sc4Ir5Ga", "space_group": "P4/mmm", "property": "optical response and colour of a metal", "method": {"name": "r²SCAN", "program": "dft", "known_error": "In our tests on 21 metals, its reflectance near 633 nm missed the measured one by 4 percentage points in the median, but by 19 to 28 in copper, TiN and AuAl₂, and in an earlier test by 38 in VN."}, "notes": ["The spectrum is that of independent particles, without local fields or spin–orbit coupling. The free electrons' damping isn't calculated, but taken as 0.1 eV. The transitions between bands are smeared by 0.1 eV, and their lifetimes, which would smooth peaks and dips, are left out.", "A reflectance is a flat surface's at normal incidence, and the colour is that of its mirror reflection in daylight. They and ε are means over polarisations. The film is free-standing and has that mean ε, and the sunlight is AM1.5G. The sphere is far smaller than the wavelength, and a value for a range is a mean over photon energy. The dip is the lowest clear local minimum from 390 to 750 nm, and its place is only rough.", "The lowest plasmon is taken as the first energy at which ε₁ rises through zero with an ε₂ under 2, or under 5 if that zero is sharp. The strongest peak of energy loss can lie far higher. Over 8 eV ε₁ often grazes zero, so the plasmon can be many eV wide, and another zero could have counted. Its energy hasn't been tested against measurement."], "values": {"unscreened_plasma_energy_of_free_electrons_eV": 2.61, "least_unscreened_plasma_energy_over_polarisations_eV": 0.99, "polarisation_of_plasmon_and_onset": "across c", "lowest_plasmon_eV": 13.31, "interband_onset_eV": null, "reflectance_percent": {"450 nm": 38, "550 nm": 51, "633 nm": 54, "650 nm": 55}, "permittivity_at_633_nm": {"ε1": -2.9, "ε2": 16}, "dip_in_reflectance": {"wavelength_nm": 410, "reflectance_percent": 32}, "interband_ε2": {"0.5 eV": 89, "0.75 eV": 69, "1 eV": 71, "1.25 eV": 38, "1.5 eV": 22, "2 eV": 16, "3 eV": 7.9, "5 eV": 17}, "plasmonic_quality_−ε1/ε2_at_633_nm": 0.18, "colour_CIELAB": {"L*": 76, "a*": -1, "b*": 14, "C*": 14}, "sunlight_absorbed_by_an_opaque_piece_percent": 41, "daylight_through_a_10_nm_film_percent": 31, "width_of_hyperbolic_range_eV": 0.0, "absorption_of_a_small_sphere_in_water_um2_per_um3": {"400 to 700 nm": 19, "700 to 1350 nm": 4.8}, "mean_interband_ε2_from_800_to_2500_nm": 56}, "structure": {"cell": {"a": 3.189, "c": 15.727}, "sites": [["Sc", "2g", 0, 0, 0.1025], ["Sc", "2g", 0, 0, 0.3074], ["Ir", "1c", 0.5, 0.5, 0], ["Ir", "2h", 0.5, 0.5, 0.2047], ["Ir", "2h", 0.5, 0.5, 0.4093], ["Ga", "1b", 0, 0, 0.5]], "relaxed_in": "r²SCAN", "starting_structure": "a calculated one from the Alexandria database"}, "ground_state": {"method": "r²SCAN", "program": "dft", "energy_above_hull_meV_per_atom": 28, "magnetic_order": "none"}, "notes_on_the_results": {"notes": ["The free electrons' plasma energy is 2.61 eV (3.1 across c and 1.0 along c). The plasmon is given for light polarised across c, where the crystal conducts best. That polarisation's ε₁ first rises through zero at 0.73 eV, but with an ε₂ of 64 that is too damped to count as a plasmon. The lowest zero that is sharp, or has little loss, is the plasmon at 13.31 eV.", "Up to 8 eV, the mean ε₂ of the transitions between bands has a local peak of 18 at 4.8 eV. For light polarised across c, the ε₂ of the transitions between bands is already over 1 at 0.3 eV, the lowest energy that is looked at, so no onset is given. A clear window, in which it stays under 1 just above the plasmon, is looked for only where the plasmon lies under 5 eV.", "At 633 nm, depending on the polarisation, it reflects 52% across c and 58% along c, a contrast of 6 points.", "Between 0.5 and 5 eV, a small sphere of it in water absorbs with its most prominent peak at 2.80 eV, where its cross-section for each volume is 24 μm² per μm³ and ε is 1.7 + 9.1i for the polarisation that absorbs most. By 5 eV that cross-section has risen further, to 30. The sphere's plasmon needs ε₁ near −3.5 and a small ε₂.", "From 0.3 eV, the lowest energy that is looked at, to 0.73 eV, ε₁ is negative for one polarisation and positive for another, and that is the widest of several such stretches. But to count as hyperbolic it has to be larger in size than ε₂ in both, and no such range is 0.05 eV wide. Within that stretch it comes nearest at 0.36 eV, where ε is −56 + 139i across c and 117 + 81i along c."]}, "run_times": {"this_property": ["r²SCAN single point with independent-particle optics (10 atoms, 392 k-points, 167 bands, k·p interpolation between the k-points): 2.5 min on 4 vCPUs (AMD EPYC)."]}}